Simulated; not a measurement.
{"formula": "CuAl", "space_group": "Pmmn", "property": "orbital make-up of the electronic states", "method": {"name": "r²SCAN, with Löwdin's projections of the states", "program": "our DFT code", "known_error": "In our tests on 61 crystals, our DFT code and VASP agreed within 0.05 eV on a centre and 1 point on a share nine times in ten, but another choice of orbitals often changes a share by 10 to 60% of itself, and typically moves a centre by 0.1 eV, or by 0.3 for an early metal's d and 0.7 for a metal's p."}, "notes": ["Our DFT code projects the states on free atoms' orbitals, made orthogonal by Löwdin's method, and our own script averages over energy, so counts and shares are approximate.", "A shell's centre is the mean energy of the middle 80% of its filled states, over all its element's atoms, and its marks are the means around their 10% and 90% points. Its count includes its share of the bonds, so a formally empty shell has one too.", "Energies are from the Fermi level, and states are counted down to −12 eV, or −17 for Al 3p. A shell may have gaps between its marks, so its centre is a mean and needn't be a level. Weight in a distant band can pull a mark far out, and the centre too.", "Densities of states are of both spins, and are converged to about 5%, except beside narrow peaks and in dips. Those at the Fermi level are averaged over about 0.1 eV, so beside a steep edge they take in its tail.", "The rest of the states lies in shells that aren't named, such as most elements' outer s, or in no orbital, as between the atoms. Most metals' empty p shells aren't projected on, so their neighbours' counts and shares take in part of that weight."], "caution": "The crystal's structure or ground state is in some doubt; see the notes after the results.", "structure": {"origin_choice": 2, "cell": {"a": 2.719, "b": 4.412, "c": 4.395}, "sites": [["Cu", "2a", 0.25, 0.25, 0.1004], ["Al", "2b", 0.25, 0.75, 0.3962]], "relaxed_in": "r²SCAN", "starting_structure": "a calculated one from the Alexandria database"}, "values": {"filled_shells": {"Cu 3d": {"electrons_per_atom": 9.7, "centre_eV": -3.94, "lower_mark_eV": -5.1, "upper_mark_eV": -2.9}, "Al 3p": {"electrons_per_atom": 2.5, "centre_eV": -4.58, "lower_mark_eV": -8.8, "upper_mark_eV": -1.0}}, "states_at_the_fermi_level_per_eV_per_atom": 0.18, "mean_states_per_eV_per_atom_in_ranges_from_the_fermi_level": {"−1.5 to 0 eV": 0.26, "−0.3 to 0 eV": 0.19, "0 to 0.3 eV": 0.16, "0 to 1.5 eV": 0.28}, "shares_at_the_fermi_level_percent": {"Al 3p": 46, "Cu 3d": 17, "the rest": 37}, "states_at_the_fermi_level_per_eV_per_atom_of_its_element": {"Cu 3d": 0.062, "Al 3p": 0.17}}, "ground_state": {"method": "r²SCAN", "program": "our DFT code", "energy_above_hull_meV_per_atom": 83, "magnetic_order": "none"}, "notes_on_the_results": {"notes": ["Within 1.5 eV of the Fermi level the density of states, per eV and atom and averaged over about 0.1 eV, is highest (0.38) at +1.25 eV. Within 1.5 eV of the Fermi level it is lowest (0.15) at +0.15 eV.", "The remaining notes are on the crystal's structure and ground state.", "The crystal lies 83 meV per atom above another structure of this formula, a measured one (COD 9017528) in space group C2/m."]}, "run_times": {"this_property": ["Our DFT code, r²SCAN single point with density of states (4 atoms, 832 k-points, 5,400-point k-mesh for the density of states): 27 s on 4 vCPUs (AMD EPYC)."]}}